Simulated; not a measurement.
{"material": "amorphous SiO₂/largely crystalline HfO₂ with an oxide layer of Ho, at 10.9×10¹⁴ cations/cm²", "family": "thinner and thicker dipole layers between amorphous silica and largely crystalline hafnia", "design": {"dopant": "Ho", "codopant": null, "share": 50, "cations": 12}, "added_cations_1e14_per_cm2": {"Ho": 10.88}, "method": "Learned potentials made this structure. NEP89 quenched the two films, and PET-MAD relaxed them, and then, with every mass set to 25 u, melted the middle of the stack at 5000 K, held it at 3200 K for 4.5 ps, cooled it to 1400 K in 9 ps and then to 100 K, and relaxed it. r²SCAN in our DFT code at 500 eV (PAW, Γ point, dipole correction) then relaxed it for up to 12 steps, towards 0.12 eV/Å. Atoms tagged 0 stayed where the potentials put them, and those tagged 2 moved as one body. The undoped stacks' and crystalline oxides' values were calculated beforehand in our DFT code, with the same PAW files. A threshold shift is the vacuum step of a blank, which is the same stack with a layer of HfO₂, less this stack's. The learned potential is poor for open 4f shells, so it melted Y in place of Ho, and only the DFT relaxation tells the two apart. There Ho is trivalent, with its 4f electrons held in the core, so their levels are left out of the gap. The blank's layer has as many cations as this one. What HSE06 adds to the blank is taken from a blank with eight. No cell was tested for whether bonds still join the silica to the hafnia.", "check_against_measurements": "At this dose the method failed its check. With La, Al and Y, mean shifts from the blank were 0.37 V off, where predicting no shift gives 0.29, though the three came out in the measured order. From the stack with no layer, which wasn't the check's zero, they were 0.20 V off. The measured values were interpolated or scaled from other doses, and the other elements and quantities are unchecked at this one. No measured shift was compared for Ho.", "limits": "There is no silicon channel, gate metal or fixed charge, and the layer was put at the interface by hand. The potentials have no explicit long-range electrostatics. PET-MAD's energies favour large dipoles more than r²SCAN's do, so it probably exaggerates differences between layers. The slab's free faces can set its gap. The melt's height is fixed by an assumed volume for each oxide, which the added thickness mostly repeats.", "note": "This is one small glass. Its step scatters from glass to glass by 0.6 to 1.2 V, depending on the layer, so only the mean of many is a prediction. A state's shares are as our DFT code divides it among the atoms, and another division would give other shares.", "caution": "Some of these results are doubtful; see the notes after them.", "zero_of_the_shifts": "The blank only adds HfO₂ to HfO₂, which should shift nothing, yet its vacuum step lies 0.41 ± 0.05 V from that of the stack with no layer, for an unknown cause. So the zero of these shifts is unsure by about that much, and those from the blank were mostly more negative than the measured ones.", "threshold_shift_of_all_cells_V": {"mean": -0.715, "standard_error": 0.075, "cells": 128, "mean_from_the_stack_with_no_layer": -0.305}, "r2SCAN": {"vacuum_step_hafnia_less_silica_eV": -1.994, "slab_gap_eV": 3.835, "highest_filled_state_shares": {"Si": 0.04, "O": 0.96, "Hf": 0.0, "Ho": 0.0}, "lowest_empty_state_shares": {"Si": 0.0, "O": 0.39, "Hf": 0.61, "Ho": 0.0}, "threshold_shift_V": 0.274, "largest_force_left_eV_per_angstrom": 0.093, "dopants": {"Ho": {"effective_coordination_number": 5.42, "oxygen_bond_angstrom": 2.241, "share_of_its_oxygens_on_Si": 0.38, "share_of_its_oxygens_on_Hf": 0.49}}, "Si_O_Si_bridges": 44, "oxygens_on_one_Si": 9, "O_O_bonds": 0}, "structure_from_the_learned_potentials": {"cell_angstrom": [10.5, 10.5, 31.0], "elements": "Si O O Si Si O O O O Si O O O Si O Si O Si O O O O Si O Si Si Si Si O O Si O O O Si Si Si Si O O O O Si O O O Si O O O O O O O O Si O O O O O O O O O Si O Si O Si O Si O O O Hf O O Hf O Hf Hf Hf O O Hf Hf O Hf O O O Hf O Hf O O O O O Hf Hf O O Hf O Hf O O O O O O Hf Hf O O Hf O O O O O Hf O Hf O O O Hf O Hf O O O Hf Hf O O Hf O O O O O O O Ho O O Ho Ho Ho O Ho Ho O O Ho Ho O O O O Ho Ho O O Ho O O O O Ho", "tags": "011110101110101011011100011100110011010010000101001111111101111000100001212211212121211222211211112122212211112111122122121122222212211212112121111111111111111111111111111111", "positions_angstrom": [[6.169, 8.598, 8.741], [8.394, 8.971, 11.378], [9.744, 3.133, 10.052], [9.238, 10.358, 11.51], [8.602, 4.681, 13.868], [3.147, 6.063, 6.982], [2.831, 2.833, 9.689], [7.966, 6.501, 6.239], [5.296, 8.012, 9.976], [9.805, 7.142, 15.091], [7.708, 3.717, 14.787], [3.481, 0.656, 8.402], [10.305, 3.128, 16.421], [1.668, 5.991, 7.672], [4.107, 0.747, 19.658], [1.436, 3.488, 6.373], [1.363, 7.483, 11.975], [0.713, 8.744, 12.869], [7.749, 8.847, 8.932], [0.29, 5.426, 10.859], [5.238, 0.987, 10.432], [3.532, 4.221, 11.656], [9.06, 3.06, 6.719], [9.16, 4.525, 7.363], [2.323, 1.757, 8.589], [10.357, 3.935, 11.317], [4.478, 5.324, 12.26], [2.692, 2.88, 11.311], [2.502, 4.258, 5.36], [5.231, 5.897, 5.582], [8.726, 7.81, 9.798], [9.705, 5.508, 14.815], [0.892, 1.212, 9.111], [1.892, 6.64, 9.152], [7.059, 6.442, 11.973], [3.769, 4.206, 14.866], [6.396, 6.218, 6.726], [4.801, 8.094, 11.475], [6.425, 4.864, 7.663], [9.197, 1.808, 7.752], [9.33, 4.023, 12.577], [5.918, 7.503, 7.582], [6.14, 3.351, 7.086], [2.119, 2.193, 7.037], [5.834, 2.175, 8.156], [4.06, 9.469, 11.792], [3.899, 4.96, 6.009], [7.8, 6.019, 13.329], [10.445, 3.09, 5.778], [4.702, 3.563, 6.337], [1.872, 9.05, 13.954], [6.156, 7.808, 12.414], [1.178, 3.122, 11.804], [4.11, 2.927, 14.001], [5.961, 5.275, 11.663], [4.536, 0.56, 11.828], [3.209, 1.478, 11.936], [9.128, 0.595, 10.089], [7.493, 2.953, 6.204], [4.454, 5.455, 13.891], [7.937, 6.633, 10.677], [10.324, 8.062, 10.152], [0.279, 10.009, 12.001], [9.209, 6.753, 8.57], [0.376, 6.528, 6.752], [5.028, 0.92, 8.82], [8.557, 0.658, 12.717], [9.854, 1.72, 9.234], [5.696, 10.062, 8.32], [9.309, 6.097, 7.122], [1.32, 4.409, 7.733], [0.871, 6.882, 10.462], [7.448, 10.119, 23.822], [7.462, 8.62, 20.16], [2.194, 2.384, 25.588], [5.698, 3.755, 24.113], [9.379, 5.202, 18.165], [3.647, 5.816, 20.446], [3.95, 6.339, 25.215], [0.74, 5.732, 20.519], [2.197, 3.754, 24.115], [5.686, 9.92, 20.201], [9.197, 9.006, 24.115], [9.184, 1.008, 21.616], [5.7, 5.194, 25.639], [7.401, 2.147, 21.428], [9.291, 4.797, 20.251], [7.446, 7.594, 23.631], [0.45, 6.34, 25.215], [0.445, 7.592, 23.631], [9.197, 7.635, 25.588], [5.677, 8.746, 21.991], [0.344, 7.397, 21.539], [5.699, 10.444, 25.638], [2.197, 4.47, 19.747], [5.669, 0.961, 21.691], [0.283, 3.296, 19.823], [7.617, 6.059, 19.968], [2.194, 7.634, 25.59], [9.24, 8.778, 21.97], [2.197, 9.004, 24.117], [7.449, 6.34, 25.215], [3.942, 7.592, 23.632], [0.408, 0.649, 19.704], [0.448, 1.091, 25.213], [0.447, 10.118, 23.825], [0.471, 2.07, 21.451], [9.201, 6.204, 21.838], [2.237, 0.974, 21.609], [4.107, 8.504, 19.982], [0.444, 2.342, 23.629], [4.184, 3.445, 19.782], [0.254, 8.527, 19.868], [0.36, 1.809, 17.83], [7.508, 7.297, 21.621], [9.197, 10.444, 25.639], [3.941, 2.342, 23.629], [5.751, 4.902, 20.165], [0.449, 4.87, 23.826], [2.198, 10.443, 25.639], [2.218, 3.513, 21.772], [5.695, 2.385, 25.584], [5.652, 6.028, 18.413], [4.083, 7.357, 21.599], [2.2, 5.192, 25.64], [3.948, 1.091, 25.214], [9.195, 2.385, 25.584], [3.948, 4.869, 23.825], [5.695, 7.635, 25.587], [9.198, 3.756, 24.113], [2.2, 5.811, 18.187], [7.448, 1.092, 25.212], [3.947, 10.118, 23.825], [9.198, 3.497, 21.935], [7.123, 0.147, 15.311], [5.697, 9.006, 24.114], [3.986, 2.109, 21.426], [7.443, 2.344, 23.628], [5.69, 3.501, 21.933], [9.133, 10.001, 20.217], [9.199, 5.194, 25.639], [5.794, 6.192, 21.738], [7.448, 4.871, 23.823], [2.198, 8.365, 21.894], [6.386, 2.323, 17.098], [2.271, 4.878, 14.929], [8.747, 7.661, 16.176], [8.223, 3.575, 17.093], [0.793, 0.195, 16.732], [8.871, 9.416, 18.227], [7.326, 9.664, 13.475], [2.718, 6.988, 14.285], [5.857, 1.955, 14.88], [2.061, 3.081, 18.047], [7.417, 7.463, 18.194], [4.237, 2.42, 17.744], [5.953, 9.168, 18.168], [2.383, 9.012, 17.958], [2.278, 9.867, 20.054], [7.317, 0.318, 17.429], [4.186, 0.956, 16.146], [5.58, 0.571, 13.047], [0.784, 7.174, 15.822], [7.34, 0.642, 19.864], [0.247, 8.66, 17.554], [2.782, 9.941, 15.912], [3.744, 7.9, 15.832], [8.908, 1.75, 18.021], [3.846, 7.278, 17.977], [4.395, 4.104, 16.324], [9.909, 8.106, 13.75], [3.858, 6.831, 11.913], [7.413, 3.562, 19.916], [0.903, 4.907, 16.681]]}, "structure_after_r2SCAN": {"cell_angstrom": [10.5, 10.5, 31.0], "elements": "Si O O Si Si O O O O Si O O O Si O Si O Si O O O O Si O Si Si Si Si O O Si O O O Si Si Si Si O O O O Si O O O Si O O O O O O O O Si O O O O O O O O O Si O Si O Si O Si O O O Hf O O Hf O Hf Hf Hf O O Hf Hf O Hf O O O Hf O Hf O O O O O Hf Hf O O Hf O Hf O O O O O O Hf Hf O O Hf O O O O O Hf O Hf O O O Hf O Hf O O O Hf Hf O O Hf O O O O O O O Ho O O Ho Ho Ho O Ho Ho O O Ho Ho O O O O Ho Ho O O Ho O O O O Ho", "tags": "011110101110101011011100011100110011010010000101001111111101111000100001212211212121211222211211112122212211112111122122121122222212211212112121111111111111111111111111111111", "positions_angstrom": [[6.169, 8.598, 8.741], [8.43, 8.981, 11.372], [9.758, 3.149, 10.013], [9.296, 10.355, 11.507], [8.683, 4.664, 13.824], [3.147, 6.063, 6.982], [2.85, 2.836, 9.676], [7.966, 6.501, 6.239], [5.313, 8.009, 9.976], [9.956, 7.097, 15.0], [7.857, 3.692, 14.796], [3.481, 0.656, 8.402], [10.551, 3.105, 16.28], [1.668, 5.991, 7.672], [4.415, 0.736, 19.488], [1.436, 3.488, 6.373], [1.448, 7.496, 11.917], [0.82, 8.748, 12.821], [7.749, 8.847, 8.932], [0.3, 5.441, 10.866], [5.256, 1.008, 10.427], [3.519, 4.268, 11.621], [9.06, 3.06, 6.719], [9.16, 4.525, 7.363], [2.323, 1.757, 8.589], [10.381, 3.936, 11.276], [4.537, 5.32, 12.2], [2.714, 2.896, 11.296], [2.502, 4.258, 5.36], [5.231, 5.897, 5.582], [8.744, 7.823, 9.792], [9.851, 5.474, 14.7], [0.892, 1.212, 9.111], [1.892, 6.64, 9.152], [7.095, 6.422, 11.959], [4.015, 4.203, 14.775], [6.396, 6.218, 6.726], [4.835, 8.103, 11.476], [6.425, 4.864, 7.663], [9.197, 1.808, 7.752], [9.334, 3.985, 12.516], [5.918, 7.503, 7.582], [6.14, 3.351, 7.086], [2.119, 2.193, 7.037], [5.834, 2.175, 8.156], [4.108, 9.486, 11.796], [3.899, 4.96, 6.009], [7.82, 5.977, 13.322], [10.445, 3.09, 5.778], [4.702, 3.563, 6.337], [1.994, 9.029, 13.898], [6.194, 7.79, 12.401], [1.196, 3.126, 11.78], [4.4, 2.982, 13.843], [6.005, 5.269, 11.573], [4.572, 0.584, 11.827], [3.243, 1.505, 11.942], [9.144, 0.595, 10.094], [7.493, 2.953, 6.204], [4.61, 5.502, 13.828], [7.993, 6.639, 10.688], [10.343, 8.073, 10.136], [0.346, 10.012, 11.972], [9.209, 6.753, 8.57], [0.376, 6.528, 6.752], [5.028, 0.92, 8.82], [8.62, 0.648, 12.716], [9.854, 1.72, 9.234], [5.696, 10.062, 8.32], [9.309, 6.097, 7.122], [1.32, 4.409, 7.733], [0.885, 6.889, 10.447], [7.79, 10.1, 23.623], [7.788, 8.619, 19.975], [2.536, 2.365, 25.389], [6.041, 3.736, 23.914], [9.712, 5.159, 18.009], [3.961, 5.8, 20.278], [4.292, 6.32, 25.016], [1.081, 5.72, 20.345], [2.54, 3.735, 23.916], [6.008, 9.912, 20.018], [9.54, 8.986, 23.916], [9.519, 1.004, 21.425], [6.043, 5.174, 25.44], [7.732, 2.138, 21.223], [9.631, 4.797, 20.083], [7.789, 7.574, 23.432], [0.792, 6.321, 25.016], [0.787, 7.573, 23.432], [9.54, 7.616, 25.389], [6.004, 8.736, 21.794], [0.683, 7.395, 21.341], [6.042, 10.425, 25.439], [2.528, 4.463, 19.554], [5.994, 0.955, 21.509], [0.606, 3.28, 19.647], [7.949, 6.047, 19.78], [2.537, 7.615, 25.391], [9.584, 8.772, 21.773], [2.539, 8.985, 23.918], [7.792, 6.321, 25.015], [4.285, 7.573, 23.433], [0.756, 0.634, 19.532], [0.79, 1.072, 25.014], [0.79, 10.099, 23.626], [0.813, 2.05, 21.262], [9.541, 6.206, 21.646], [2.574, 0.954, 21.43], [4.428, 8.489, 19.776], [0.786, 2.323, 23.43], [4.507, 3.439, 19.605], [0.593, 8.513, 19.667], [0.672, 1.791, 17.65], [7.842, 7.286, 21.421], [9.54, 10.424, 25.44], [4.284, 2.323, 23.43], [6.075, 4.903, 19.972], [0.792, 4.85, 23.626], [2.541, 10.424, 25.44], [2.548, 3.496, 21.588], [6.038, 2.366, 25.385], [5.934, 6.068, 18.263], [4.413, 7.351, 21.399], [2.543, 5.173, 25.441], [4.291, 1.072, 25.014], [9.537, 2.366, 25.385], [4.29, 4.849, 23.626], [6.038, 7.616, 25.388], [9.54, 3.737, 23.914], [2.513, 5.802, 18.004], [7.791, 1.072, 25.012], [4.29, 10.099, 23.626], [9.518, 3.49, 21.743], [7.277, 0.144, 15.212], [6.04, 8.987, 23.915], [4.313, 2.096, 21.24], [7.786, 2.325, 23.429], [6.035, 3.495, 21.734], [9.464, 9.997, 20.028], [9.541, 5.175, 25.44], [6.124, 6.191, 21.534], [7.791, 4.852, 23.624], [2.534, 8.371, 21.693], [6.656, 2.256, 17.038], [2.502, 4.835, 14.887], [8.909, 7.599, 16.093], [8.495, 3.514, 17.031], [1.082, 0.154, 16.584], [9.198, 9.403, 18.053], [7.33, 9.676, 13.384], [2.825, 6.949, 14.188], [6.07, 1.981, 14.825], [2.359, 3.07, 17.874], [7.689, 7.47, 18.029], [4.52, 2.36, 17.617], [6.275, 9.18, 18.006], [2.689, 9.021, 17.791], [2.608, 9.855, 19.87], [7.633, 0.291, 17.274], [4.388, 0.976, 15.993], [5.646, 0.58, 13.022], [0.951, 7.113, 15.715], [7.667, 0.63, 19.7], [0.563, 8.651, 17.394], [3.036, 9.927, 15.753], [3.932, 7.877, 15.664], [9.225, 1.702, 17.896], [4.117, 7.278, 17.794], [4.711, 4.023, 16.196], [10.037, 8.072, 13.685], [3.899, 6.836, 11.896], [7.743, 3.549, 19.696], [1.11, 4.901, 16.578]]}, "notes_on_the_results": {"known_limit": "Where our DFT code holds a lanthanide's 4f shell in the core, it uses pslibrary's PAW files with an added f projector. That projector was set by agreement with VASP, so a repeat in VASP isn't wholly independent. "}, "run_times": ["melt and quench of 2 cells with the learned potential PET-MAD, 64 runs (174 atoms): 2,765 to 5,926 s each on 4 vCPUs (AMD EPYC, Intel Xeon).", "r²SCAN relaxation in our DFT code, 128 runs (174 atoms): 174 to 1,104 s each on 16 vCPUs (AMD EPYC, Intel Xeon).", "HSE06 single point in our DFT code, 4 runs (174 atoms): 585 to 1,023 s each on 16 vCPUs (AMD EPYC, Intel Xeon)."]}